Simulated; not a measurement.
{"formula": "Cs3La3PuO8", "space_group": "R-3m", "property": "magnetic ground state among collinear orders", "method": {"name": "r²SCAN+U (U = 1 eV on Pu)", "program": "dft", "known_error": "Our tests don't give its error for the magnetic order of a compound of Np or Pu, and it can choose the wrong order, or give one to a crystal that really has none."}, "notes": ["The moments are spins alone, and a site's is that within a sphere whose radius is about 0.4 of its atom's shortest bond.", "The values with spin–orbit coupling rest on a further run, with no atom moved and the spins started along c. All the others leave it out. A small change in an actinide's spin doesn't show that the coupling matters little.", "The moments on plutonium are the spins alone, without the orbital moment, which opposes the spin and is usually as large or larger. The real moments on plutonium, and their order, may be quite different, or they may vanish."], "caution": "Some of these results are doubtful; see the notes after them.", "values": {"magnetic_order": "ferromagnetic", "kind_of_order_is_decided_in_this_method": false, "net_moment_μB_per_formula_unit": 4.0, "magnetisation_T": 0.14, "site_moments_μB": {"Pu": 3.58}, "with_spin_orbit": {"sizes_of_spin_moments_μB": {"Pu": 3.4}, "net_spin_moment_μB_per_formula_unit": 3.85}, "without_it_on_the_same_k_points": {"sizes_of_spin_moments_μB": {"Pu": 3.58}, "net_spin_moment_μB_per_formula_unit": 4.0}, "list_of_orders": [{"order": "spins opposed in none of the Pu–Pu pairs at 7.42 Å and all at 8.16 Å", "energy_meV_per_magnetic_atom": 0.0}, {"order": "parallel spins", "energy_meV_per_magnetic_atom": 0}, {"order": "spins opposed in 2/3 of the Pu–Pu pairs at 7.42 Å and 1/3 at 8.16 Å", "energy_meV_per_magnetic_atom": 0.0}, {"order": "spins opposed in 2/3 of the Pu–Pu pairs at 7.42 Å and 2/3 at 8.16 Å", "energy_meV_per_magnetic_atom": 0.1}]}, "structure": {"cell": {"a": 7.415, "c": 20.843}, "sites": [["Cs", "9d", 0.5, 0, 0.5], ["La", "9e", 0.5, 0, 0], ["Pu", "3a", 0, 0, 0], ["O", "6c", 0, 0, 0.2779], ["O", "18h", 0.1551, 0.8449, 0.0524]], "relaxed_in": "r²SCAN+U (U = 1 eV on Pu)", "starting_structure": "a calculated one from the Alexandria database"}, "ground_state": {"method": "r²SCAN+U", "program": "dft", "energy_above_hull_meV_per_atom": 22}, "notes_on_the_results": {"notes": ["By their coarse meshes of k-points, the list's energies can be several meV off.", "The magnetic order is undecided, since the lowest states are too close to rank with confidence. One of them has opposed spins and no net moment, and the values are for another. The spins lie 7.4 Å or more apart and hardly couple, so they would be paramagnetic at all but the lowest temperatures.", "This is the lowest state found from four collinear starts. The list's distances and energies, per Pu, are from rougher runs with fewer k-points, on the structure relaxed from parallel spins. With the full k-points, and relaxed only where that promised a gain, the best other state lies within 0.1 meV per Pu of it. In the rougher runs, an opposed order at 0.0 meV per Pu has a gap in r²SCAN+U that is 0.11 eV wider than parallel spins'.", "The electrons with a U may settle in several states, and this is the lowest that a search found in this cell."]}}